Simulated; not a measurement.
{"formula": "SrScRuO6", "space_group": "P312", "property": "relaxed structure and formation energy", "method": {"name": "r²SCAN", "program": "dft", "known_error": "On oxides and halides in our tests, it missed measured formation enthalpies by 0.07 eV per atom and volumes by 1% on average. Its competing phases and elements may have used any of our builds. Put on one zero, their energies agreed within 0.13 meV per atom in nine of ten, but about one magnetic run in fifty ended in another state."}, "notes": ["A learned potential took the relaxation's first steps, and DFT finished it. No distortion of lower symmetry was looked for, except any that an order of spins or orbitals brings, so the crystal may be unstable against one.", "The hull is built from a list of measured and predicted phases of these elements, in the same method. Most of those were relaxed by a learned potential and then loosely by DFT, which in a few left the potential's cell as it was.", "In our tests the cohesive energies of 22 transition metals missed by 0.4 eV per atom on average, and a compound carries its elements' errors in proportion.", "The formation energy is relative to fcc Sr (ferromagnetic in r²SCAN, unlike the real metal; the moments lower that metal by about 8 meV per Sr atom), hcp Sc (ferromagnetic in r²SCAN, unlike the real metal; the moments lower that metal by about 40 meV per Sc atom), hcp Ru and O₂ molecules.", "Our list of phases has no other structure of this formula, so none was compared.", "Without a U, r²SCAN can turn an insulating oxide or halide with moments into a metal.", "The calculation leaves out spin–orbit coupling, which is strong on Ru, and can change or remove the moments, and with them the order and any gap.", "r²SCAN can give a metal moments that are too large, or that the real one lacks, and can choose the wrong order."], "caution": "Some of these results are doubtful; see the notes after them.", "values": {"formation_energy_eV_per_atom": -2.144, "energy_above_hull_meV_per_atom": 155, "cohesive_energy_eV_per_atom": 5.38, "band_gap_eV": 0.0, "states_at_fermi_level_per_eV_per_atom": 0.33, "unenhanced_sommerfeld_coefficient_mJ_per_K2_per_mol_of_atoms": 0.78, "density_g_per_cm3": 4.29, "volume_Å3_per_atom": 14.16, "magnetic_order": "ferromagnetic", "kind_of_order_is_decided_in_this_method": false, "net_moment_μB_per_formula_unit": 1.0, "dimensions_of_bonding": 3, "is_polar": false, "nearest_neighbours_Å": {"Ru–O": 1.88, "Sc–O": 2.08, "Sr–O": 2.52}, "neighbours": {"Sr": "6 O at 2.52 Å [SrO₆ octahedron, angles 85 to 99°]", "Sc": "6 O at 2.08 Å [ScO₆ octahedron, angles 75 to 96°]", "Ru": "6 O at 1.88 Å [RuO₆ octahedron, angles 84 to 94°]", "O": "1 Ru at 1.88 Å, 1 Sc at 2.08 Å (Ru–O–Sc 100°) and 1 Sr at 2.52 Å"}, "shortest_distances_of_other_pairs_Å": {"Sc–Ru": 3.05}, "lowest_mixture_of_other_formulas": [{"formula": "Sr2ScRuO6", "space_group": "C2/m", "share_of_atoms": 0.37, "formation_energy_eV_per_atom": -2.773, "structure_is_from": "OQMD"}, {"formula": "SrRu2O6", "space_group": "P-31m", "share_of_atoms": 0.333, "formation_energy_eV_per_atom": -1.666, "structure_is_from": "the Materials Project"}, {"formula": "Sc2O3", "space_group": "Ia-3", "share_of_atoms": 0.185, "formation_energy_eV_per_atom": -3.857, "structure_is_from": "the Materials Project"}, {"formula": "O2", "space_group": "C2/m", "share_of_atoms": 0.111, "formation_energy_eV_per_atom": -0.028, "structure_is_from": "the Materials Project"}], "energy_above_that_mixture_meV_per_atom": 155}, "structure": {"cell": {"a": 5.277, "c": 5.287}, "sites": [["Sr", "1a", 0, 0, 0], ["Sc", "1d", "1/3", "2/3", 0.5], ["Ru", "1f", "2/3", "1/3", 0.5], ["O", "6l", 0.3872, 0.0284, 0.7025]], "relaxed_in": "r²SCAN", "before_relaxation": {"source": "a calculated one from the Alexandria database", "space_group": "P312", "cell": {"a": 5.333, "c": 5.353}, "sites": [["Sr", "1a", 0, 0, 0], ["Sc", "1d", "1/3", "2/3", 0.5], ["Ru", "1f", "2/3", "1/3", 0.5], ["O", "6l", 0.3851, 0.0264, 0.703]]}}, "notes_on_the_results": {"notes": ["The states at the Fermi level are averaged over about 0.1 eV. Its bands overlap so little that this average may be what gives it most of them, so they and the Sommerfeld coefficient are only rough.", "Through its 6 O, Sr shares corners with 6 Sc and 6 Ru. Through its 6 O, Sc shares edges with 3 Ru, and corners with 6 Sr. Through its 6 O, Ru shares edges with 3 Sc, and corners with 6 Sr.", "The magnetic order is undecided, since the lowest states are too close to rank with confidence.", "The Ru ions lie on a symmetry axis and, by a rough count from the net moment, may have their d level partly filled. Uniform strains that split it led to no clearly lower state, but no run started from a Jahn–Teller distortion that alternates from ion to ion. So r²SCAN could have missed a gap that needs such a distortion, or an order of the orbitals or charges.", "Any gap is under 0.05 eV, as the valence and conduction bands touch or nearly do."]}, "run_times": {"relaxation_and_ground_state": ["The learned potential PET-MAD, first guess at the structure, which DFT may not use (9 atoms): 14 s on 4 vCPUs (AMD EPYC).", "r²SCAN single point, 11 runs (9 atoms): from 10 s (7×7×7 k-mesh, light settings) to 21 s (384 k-points, spin-polarised, light settings) on 4 vCPUs (AMD EPYC), summing to 2.9 min.", "r²SCAN single point, 10 runs (spin-polarised): from 12 s (18 atoms, 192 k-points, light settings) to 4.8 min (36 atoms, 384 k-points) on 16 vCPUs, summing to 13 min.", "r²SCAN relaxation, 5 runs (spin-polarised): from 14 s (9 atoms, 7×7×7 k-mesh, 5 steps) to 3.1 min (36 atoms, 98 k-points, 13 steps) on 16 vCPUs, summing to 6.0 min.", "r²SCAN single point with band energies, 2 runs (9 atoms, 1,536 k-points, spin-polarised): 23 s (bands at 33 k-points) and 36 s (bands at 251 k-points) on 16 vCPUs.", "Together these used 5.4 vCPU-hours."]}}